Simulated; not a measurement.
{"formula": "Zn2TiO4", "space_group": "P4_322", "property": "point defect", "of": {"defect": "Nb on Ti's site"}, "method": {"name": "DD-RSH-CAM supercell at one k-point, with the atoms held where r²SCAN left them after a search in PBEsol, and corrected for its size", "program": "VASP 6.6.1, with our DFT code for the band gap and the permittivities, and pydefect 0.10.1 for the correction", "known_error": "Seventeen donors' levels were 0.19 eV from measured ones on average, but the six deeper than 0.1 eV were 0.4 off and the worst 1.7."}, "notes": ["Charges from +1 to −1 were calculated, in a supercell of 112 atoms whose images lie 11.9 Å apart. There, at one mean-value k-point, away from Γ, VASP relaxed ten defect structures with PBEsol, and then, with r²SCAN, the best at each charge that the defect held. A relaxation stops, often at its first step in the second functional, once it is predicted to gain under 4 meV more in the first or 8 meV in the second, and that gain is counted. One that runs out of steps may have up to 50 meV left. The size correction (after Kumagai and Oba) uses a static permittivity of 20 to 27 by axis.", "Only the nearest neighbours are listed, so longer bonds may be left out.", "The remaining notes are on the crystal's structure and ground state.", "The gap in r²SCAN is typically 20 to 30% too narrow, by our tests."], "caution": "Some of these results are doubtful; see the notes after them.", "structure": {"cell": {"a": 5.999, "c": 8.38}, "sites": [["Zn", "4a", 0, 0.2432, 0], ["Zn", "4c", 0.2534, 0.2534, 0.625], ["Ti", "4b", 0.5, 0.2376, 0], ["O", "8d", 0.0244, 0.2646, 0.2503], ["O", "8d", 0.265, 0.4844, 0.0168]], "relaxed_in": "r²SCAN", "starting_structure": "a measured one from the Crystallography Open Database"}, "values": {"host_band_gap_eV": 5.62, "stable_charges": [1, 0], "further_charges_may_be_stable": true, "transition_levels": [{"charges": "+1/0", "above_valence_band_eV": 4.44, "below_conduction_band_eV": 1.19}]}, "ground_state": {"method": "r²SCAN", "program": "our DFT code", "energy_above_hull_meV_per_atom": 13, "magnetic_order": "none"}, "notes_on_the_results": {"notes": ["VASP then ran DD-RSH-CAM on two of the defect's structures and on the perfect cell, with the atoms held. Those are the states that were stable in r²SCAN or might become so, with any other spin that lay lowest in PBEsol but that neither of the two could hold, and the hybrid hasn't tested any other charge. The valence-band top is the perfect cell's highest level, moved by r²SCAN's step from its k-point to the true top, and the gap of 5.6 eV is DD-RSH-CAM's by our DFT code. DD-RSH-CAM's share of exact exchange falls from 100% at short range to 21% at long range, which is the inverse of the crystal's electronic permittivity, and is half way between at 0.3 Å. Where a band edge is made of d levels whose shell isn't full, DD-RSH-CAM's gap can be far too wide: by 1 to 3 eV in the monoxides from MnO to NiO (Liu et al., 2020, J. Phys.: Condens. Matter 32, 015502). In our tests it is 0.7 eV too wide in TiO₂, whose shell is empty, and in LiCoO₂, whose cobalt has no moment, it is 6.5 eV where HSE06 gives 4.2.", "As the Fermi level rises through the gap, the defect's charge goes from +1 to 0. (+1/0) lies 4.44 eV above the valence-band top and 1.19 eV below the conduction-band bottom. No negative state was found to be stable in the gap (but no starting structure put a second electron into the first one's distortion).", "Counting from the valence-band top, the study from r²SCAN's energies, in HSE06's gap of 4.2 eV, has (+1/0) at 3.52 eV. That puts (+1/0) 0.64 eV below HSE06's conduction-band bottom. That study's energy at a charge of 0 isn't plain r²SCAN's, whose self-interaction tends to spread a carrier. The trapped electron's energy is taken from its orbital, as calculated in the same structure without that carrier.", "At a charge of +1, it has 6 O at 1.96 to 2.07 Å, where Ti had 6 O at 1.91 to 2.05 Å. At a charge of 0, with one unpaired electron and 90% of the atoms' spin on one Nb and one Ti, it has 6 O at 1.96 to 2.09 Å, where Ti had 6 O at 1.91 to 2.05 Å.", "With self-interaction taken out, the study in r²SCAN traps an electron 0.64 eV from the conduction-band bottom, at a charge of 0. Methods can differ by half an eV or more on such a carrier, even on one structure.", "Where Nb has a partly filled d or f shell, its levels are less sure, since its structures and spins come from semilocal functionals, and a hybrid too can misplace such a shell. At a charge of −1 the extra electrons spread widely from each of the search's usual starting structures that settled in PBEsol, whose conduction band lies too low. So four distorted starting structures were relaxed again at a k-point where that band lies 0.16 eV higher. None gave a settled structure with those electrons localised in the gap. A DX centre isn't ruled out."]}, "run_times": {"this_property": ["Our DFT code, r²SCAN DFPT permittivity and Born charges with their ground state (28 atoms, 64 k-points, further k-points of its own for the field's response): 19 s on 16 vCPUs (AMD EPYC).", "Our DFT code, RPA@r²SCAN dielectric matrix at one q-point with its ground state (28 atoms, 2 k-points, 1,258 empty bands, 150 eV screening cutoff): 36 s on 16 vCPUs (AMD EPYC).", "Our DFT code, DD-RSH-CAM single point (28 atoms, 32 k-points): 91 s on 16 vCPUs (AMD EPYC).", "Our DFT code, DD-RSH-CAM's screened stand-in single point with band energies (28 atoms, 32 k-points, bands at 3 k-points): 2.5 min on 16 vCPUs (AMD EPYC).", "Our DFT code, r²SCAN single point (28 atoms, 36 k-points): 11 s on 4 vCPUs (AMD EPYC 9R45).", "Our DFT code, HSE06 single point with band energies (28 atoms, 32 k-points, bands at 3 k-points): 2.1 min on 16 vCPUs (AMD EPYC).", "Our DFT code, r²SCAN single point with band energies (28 atoms, 64 k-points, bands at 4 k-points): 30 s on 4 vCPUs (AMD EPYC).", "Our DFT code, r²SCAN DFPT Γ-point phonons, permittivity and Born charges with their ground state (28 atoms, 64 k-points, further k-points of its own for the field's response): 11 min on 4 vCPUs (Intel Xeon Platinum 8259CL).", "pydefect, finite-size charge corrections, 16 runs: 2 to 4 s each on 4 vCPUs (AMD EPYC), summing to 38 s.", "Its runs, timed or not, include those on the perfect crystal, and the semilocal search for the defect's structures."]}}